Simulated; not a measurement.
{"formula": "Sr2NpN3", "space_group": "Cmc2_1", "property": "magnetic ground state among collinear orders", "method": {"name": "r²SCAN", "program": "dft", "known_error": "On compounds of Ce, Yb and the actinides in our tests, it told rightly whether a magnet has a net moment or is an antiferromagnet in 29 of 41, and gave moments to 30 of 43 that have no magnetic order."}, "notes": ["The moments are spins alone, and a site's is that within a sphere whose radius is about 0.4 of its atom's shortest bond.", "A label such as N1 counts that element's sites, in the structure's order.", "The values with spin–orbit coupling rest on a further run, with no atom moved and the spins started along c. All the others leave it out. A small change in an actinide's spin doesn't show that the coupling matters little.", "A partly filled 5f shell has several states in r²SCAN, and a calculation can end in one that is up to 0.1 eV per atom above the lowest, with another gap and another ranking of the magnetic orders.", "The moments on neptunium are the spins alone, without the orbital moment, which opposes the spin and is usually as large or larger. The real moments on neptunium, and their order, may be quite different, or they may vanish.", "r²SCAN puts the filled 5f levels of neptunium too high and the empty ones too low, so the real gap may be much wider than r²SCAN's.", "With spin–orbit coupling a gap in r²SCAN is usually too narrow, so it needn't be nearer the real one than the gap without."], "caution": "Some of these results are doubtful; see the notes after them.", "values": {"magnetic_order": "antiferromagnetic", "kind_of_order_is_decided_in_this_method": false, "net_moment_μB_per_formula_unit": 0.0, "site_moments_μB": {"Np": [1.76, -1.76], "N1": [0.08, -0.08], "N2": [0.11, -0.11]}, "with_spin_orbit": {"sizes_of_spin_moments_μB": {"Np": 1.62}}, "without_it_on_the_same_k_points": {"sizes_of_spin_moments_μB": {"Np": 1.76}}, "list_of_orders": [{"order": "the ground state's order (spins opposed in none of the Np–Np pairs at 3.64 Å, none at 5.35 Å and all at 7.81 Å)", "energy_meV_per_magnetic_atom": -0.7}, {"order": "parallel spins", "energy_meV_per_magnetic_atom": 0}, {"order": "spins opposed in 1/4 of the Np–Np pairs at 3.64 Å, half at 5.35 Å and 3/4 at 7.81 Å", "energy_meV_per_magnetic_atom": 8.4}, {"order": "spins opposed in all of the Np–Np pairs at 3.64 Å, all at 5.35 Å and half at 7.81 Å", "energy_meV_per_magnetic_atom": 10.1}]}, "structure": {"cell": {"a": 14.684, "b": 5.353, "c": 5.333}, "sites": [["Sr", "8b", 0.1641, 0.2517, 0], ["Np", "4a", 0, 0.2315, 0.4937], ["N", "4a", 0, 0.1882, 0.0678], ["N", "8b", 0.1388, 0.2511, 0.4989]], "relaxed_in": "r²SCAN", "starting_structure": "a calculated one from the Open Quantum Materials Database"}, "ground_state": {"method": "r²SCAN", "program": "dft", "energy_above_hull_meV_per_atom": 26}, "notes_on_the_results": {"notes": ["By their coarse meshes of k-points, the list's energies can be several meV off.", "The crystal lies 26 meV per atom above another structure of this formula, one built by analogy with a form of Sr₂PaN₃, in space group C2/c.", "The magnetic order is undecided, since the lowest states are too close to rank with confidence. One of them has a net moment of 2.0 μB per formula unit, and the values are for another. Spins are parallel out to 7.56 Å, and opposed in all of the Np–Np pairs at 7.81 Å and in none at 8.27 Å. The spins form alternating (100) layers, 7.3 Å apart.", "This is the lowest state found from ten collinear starts. The list's distances and energies, per Np, are from rougher runs with fewer k-points, on the structure relaxed from parallel spins. With the full k-points, and relaxed only where that promised a gain, this state lies 0.8 meV per Np below parallel spins. Relaxing this order promised next to no gain, so its structure is the one to which the parallel start relaxed. The list leaves out further states, from +11.6 up."]}}